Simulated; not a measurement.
{"material": "amorphous SmYO₃ on GaN", "family": "amorphous insulators on GaN and silicon carbide", "design": {"channel": "GaN", "host": "Sm", "guest": "Y", "share": 0.5, "nitrogen": 0}, "what": "one cell of amorphous SmYO₃", "formula": "Sm19Y19O57", "method": "Quenched from the melt with the learned potential PET-MAD, which also gave the vibrations, and relaxed with its cell in r²SCAN (our DFT code). The gap with vibrations is from one snapshot, so its difference from the gap at rest is noisy. A gap is at Γ. It passes over one filled level for every 20 anions, and up to as many empty ones that are spread over fewer than ten atoms. The optical permittivity is from r²SCAN in VASP.", "check_against_measurements": {"summary": "Barriers for holes were compared with 18 photoemission values from three groups, mostly of simple oxides on GaN. A change of insulator within one group's values was 0.63 eV off, against 1.03 eV for predicting no change, but among the metal oxides alone it was hardly better than predicting no change. Barriers for electrons failed the same check (1.6 eV off, no better than no change), and oxynitrides, the interface's own dipole and the other properties are unchecked.", "properties": {"barrier for holes": {"bar": "missed, with an error in a change of 0.63 eV, where 0.5 was allowed and predicting no change gives 1.03", "least_change_taken_as_resolved": "0.65 eV"}}, "failed": {"barrier for electrons": "an error in a change of 1.63 eV, against a bar of 0.50 and 1.60 for predicting no change"}}, "known_limit": "Against 12 measured cases on GaN and SiC, ten of this method's conduction edges were within about 0.8 eV, as often high as low. MgO's was about 3 eV too low, and that of an oxide of Al and Ti 1.5 eV too high. So a change in the barrier for electrons between insulators was no better than predicting none. Where our DFT code holds a lanthanide's 4f shell in the core, it uses pslibrary's PAW files with an added f projector. That projector was set by agreement with VASP, so a repeat in VASP isn't wholly independent.", "caveats": ["The learned potential treated Sm as Y. DFT has Sm with its 4f shell in the core, so the edges leave out any 4f levels.", "By our own rule, a cell is partly crystallised if its cations' strongest Bragg peak is over half a perfect crystal's. Glassy ones have 0.15 to 0.4 of it, and some lie between.", "The hybrid's gaps of these glasses can miss those of real films by about 2 eV either way. Silica's is 9.9 eV against a measured 8.9 (Afanas'ev and Stesmans, 2000), and MgO's barriers on GaN are 2.3 eV for holes and 0.1 for electrons, against a measured 1.2 and 2.8 (Supardan and colleagues, 2019)."], "quench_ps": 14.1, "partly_crystallised": true, "density_g_cm3": 6.101, "optical_permittivity_zz": 3.913, "gap_ev": {"r2scan": 4.067, "hse06": 5.033, "dielectric_dependent_pbe0": 5.813, "dielectric_dependent_pbe0_with_vibrations": 5.651}, "cations": {"Sm": {"anions_around": 6.211, "median_bond_angstrom": 2.367}, "Y": {"anions_around": 6.0, "median_bond_angstrom": 2.28}}, "largest_force_left_ev_angstrom": 0.037, "structure_from_learned_potential": {"lattice_angstrom": [[11.342, 0.0, 0.0], [0.0, 11.342, 0.0], [0.0, 0.0, 11.342]], "sites_fractional": [["Y", 0.3503, 0.3686, 0.2807], ["Sm", 0.7613, 0.9161, 0.144], ["O", 0.2906, 0.7011, 0.2594], ["Sm", 0.4117, 0.629, 0.5455], ["O", 0.8956, 0.494, 0.1558], ["O", 0.3132, 0.2666, 0.8671], ["O", 0.7132, 0.9947, 0.7853], ["Sm", 0.2824, 0.0888, 0.9079], ["O", 0.2588, 0.4965, 0.9366], ["Y", 0.8571, 0.1249, 0.3413], ["O", 0.3365, 0.4976, 0.6773], ["O", 0.2318, 0.7359, 0.5074], ["Sm", 0.1569, 0.3793, 0.8213], ["O", 0.7617, 0.7721, 0.4117], ["O", 0.9121, 0.1204, 0.7516], ["O", 0.9323, 0.6507, 0.5533], ["O", 0.8504, 0.7442, 0.1173], ["O", 0.4553, 0.0004, 0.8783], ["O", 0.5963, 0.7797, 0.8942], ["Y", 0.8178, 0.6359, 0.2722], ["Sm", 0.4135, 0.3759, 0.9887], ["O", 0.4109, 0.4908, 0.1454], ["Y", 0.0113, 0.675, 0.7219], ["O", 0.4034, 0.7705, 0.693], ["Y", 0.2525, 0.3635, 0.5474], ["O", 0.3815, 0.7154, 0.0196], ["Y", 0.724, 0.3879, 0.0973], ["O", 0.3273, 0.5007, 0.4236], ["O", 0.0807, 0.4417, 0.4505], ["Y", 0.2022, 0.1242, 0.2291], ["Sm", 0.9747, 0.1576, 0.0296], ["Y", 0.3558, 0.6353, 0.8341], ["Y", 0.9357, 0.4246, 0.569], ["Y", 0.4152, 0.124, 0.484], ["O", 0.5709, 0.2756, 0.0409], ["O", 0.5197, 0.4998, 0.8528], ["O", 0.9987, 0.4826, 0.7541], ["Sm", 0.5578, 0.886, 0.7296], ["O", 0.0118, 0.2041, 0.2259], ["O", 0.6689, 0.2525, 0.751], ["O", 0.8713, 0.726, 0.846], ["Sm", 0.1601, 0.6095, 0.3805], ["Sm", 0.3088, 0.8645, 0.3728], ["Y", 0.6056, 0.8966, 0.3939], ["O", 0.2784, 0.9902, 0.5266], ["O", 0.1789, 0.025, 0.767], ["O", 0.0219, 0.3085, 0.9271], ["Sm", 0.8876, 0.9278, 0.8236], ["O", 0.6499, 0.5236, 0.2451], ["O", 0.2583, 0.2321, 0.3938], ["O", 0.902, 0.9736, 0.0091], ["O", 0.5105, 0.2684, 0.3545], ["O", 0.1854, 0.7096, 0.7835], ["Y", 0.0012, 0.3922, 0.2757], ["Y", 0.6849, 0.623, 0.8303], ["Y", 0.7503, 0.1183, 0.6276], ["O", 0.0099, 0.7224, 0.3162], ["O", 0.5989, 0.8025, 0.1885], ["O", 0.3531, 0.2214, 0.1442], ["O", 0.4433, 0.0075, 0.3192], ["O", 0.1655, 0.4678, 0.2236], ["Sm", 0.0586, 0.0955, 0.6356], ["Y", 0.4913, 0.6478, 0.2332], ["Sm", 0.0413, 0.8544, 0.1624], ["Sm", 0.9396, 0.8402, 0.4604], ["Y", 0.4985, 0.8651, 0.0223], ["O", 0.7974, 0.2359, 0.9805], ["O", 0.911, 0.9496, 0.2709], ["O", 0.7615, 0.4855, 0.6885], ["O", 0.8367, 0.4882, 0.4066], ["O", 0.6931, 0.0355, 0.295], ["O", 0.4821, 0.7478, 0.4074], ["O", 0.5846, 0.0112, 0.5579], ["O", 0.1486, 0.0692, 0.0485], ["Sm", 0.5346, 0.3902, 0.6879], ["Sm", 0.672, 0.3762, 0.3924], ["Sm", 0.9293, 0.6171, 0.0039], ["Y", 0.2393, 0.6046, 0.0967], ["O", 0.4135, 0.2677, 0.6059], ["O", 0.1717, 0.9443, 0.2717], ["O", 0.7489, 0.2701, 0.2471], ["O", 0.8064, 0.2645, 0.5017], ["O", 0.9025, 0.0354, 0.5101], ["O", 0.1, 0.2861, 0.6442], ["Sm", 0.2287, 0.8596, 0.6685], ["Sm", 0.7341, 0.6207, 0.5449], ["O", 0.6182, 0.0223, 0.0649], ["Sm", 0.8483, 0.3493, 0.8284], ["O", 0.014, 0.8724, 0.6576], ["Y", 0.6391, 0.1371, 0.9127], ["Y", 0.5517, 0.1485, 0.2058], ["O", 0.7828, 0.4923, 0.9412], ["O", 0.0881, 0.7071, 0.0474], ["O", 0.6514, 0.7303, 0.6661], ["O", 0.573, 0.5004, 0.5265]]}, "structure_after_r2scan": {"lattice_angstrom": [[11.059, 0.089, 0.265], [0.089, 11.336, 0.036], [0.265, 0.036, 11.857]], "sites_fractional": [["Y", 0.3309, 0.3651, 0.283], ["Sm", 0.7505, 0.9252, 0.1182], ["O", 0.2777, 0.7073, 0.2663], ["Sm", 0.4072, 0.6162, 0.5519], ["O", 0.9055, 0.5067, 0.1455], ["O", 0.3659, 0.2657, 0.8588], ["O", 0.7032, 0.0047, 0.7727], ["Sm", 0.2547, 0.0958, 0.9126], ["O", 0.2675, 0.496, 0.9537], ["Y", 0.8535, 0.1255, 0.3295], ["O", 0.3157, 0.4768, 0.682], ["O", 0.222, 0.7279, 0.5231], ["Sm", 0.1859, 0.3843, 0.8243], ["O", 0.7711, 0.784, 0.4039], ["O", 0.9007, 0.1351, 0.7232], ["O", 0.9634, 0.6453, 0.5365], ["O", 0.8661, 0.7616, 0.1126], ["O", 0.3807, 0.9353, 0.8584], ["O", 0.5911, 0.7834, 0.8904], ["Y", 0.8219, 0.6492, 0.259], ["Sm", 0.4338, 0.3779, 0.9985], ["O", 0.4131, 0.4853, 0.1617], ["Y", 0.0095, 0.6568, 0.7132], ["O", 0.4088, 0.7441, 0.6968], ["Y", 0.2389, 0.3561, 0.5448], ["O", 0.3961, 0.6977, 0.0394], ["Y", 0.7398, 0.4013, 0.0968], ["O", 0.3207, 0.4893, 0.4295], ["O", 0.0736, 0.4138, 0.4417], ["Y", 0.2048, 0.1068, 0.2525], ["Sm", 0.9797, 0.1473, 0.0554], ["Y", 0.356, 0.6427, 0.8548], ["Y", 0.9177, 0.4009, 0.5483], ["Y", 0.4148, 0.1205, 0.4778], ["O", 0.595, 0.2736, 0.056], ["O", 0.5162, 0.5095, 0.8488], ["O", 0.0154, 0.4976, 0.8335], ["Sm", 0.5499, 0.8872, 0.723], ["O", 0.0314, 0.2063, 0.2404], ["O", 0.6762, 0.2599, 0.7596], ["O", 0.8766, 0.7326, 0.8385], ["Sm", 0.1378, 0.6016, 0.3966], ["Sm", 0.2982, 0.8583, 0.3939], ["Y", 0.6075, 0.8945, 0.38], ["O", 0.2764, 0.993, 0.5492], ["O", 0.1329, 0.0238, 0.7826], ["O", 0.0992, 0.2368, 0.9241], ["Sm", 0.8941, 0.9355, 0.8038], ["O", 0.652, 0.5352, 0.2423], ["O", 0.2509, 0.2192, 0.4046], ["O", 0.8469, 0.0227, 0.9694], ["O", 0.5051, 0.2635, 0.3418], ["O", 0.175, 0.6982, 0.7916], ["Y", 0.984, 0.3913, 0.2729], ["Y", 0.6905, 0.6288, 0.8265], ["Y", 0.7423, 0.1229, 0.6201], ["O", 0.0037, 0.7193, 0.3072], ["O", 0.5888, 0.8126, 0.1886], ["O", 0.3434, 0.2204, 0.1508], ["O", 0.4121, 0.0121, 0.3121], ["O", 0.1613, 0.4673, 0.2335], ["Sm", 0.0677, 0.1007, 0.6203], ["Y", 0.4858, 0.6549, 0.2287], ["Sm", 0.0572, 0.8529, 0.1678], ["Sm", 0.9663, 0.8458, 0.4625], ["Y", 0.4764, 0.8659, 0.0103], ["O", 0.8309, 0.2646, 0.9823], ["O", 0.9139, 0.0006, 0.1958], ["O", 0.8176, 0.5059, 0.6841], ["O", 0.8396, 0.4953, 0.3963], ["O", 0.6827, 0.0416, 0.2774], ["O", 0.4852, 0.7423, 0.4087], ["O", 0.582, 0.0088, 0.5404], ["O", 0.1606, 0.0276, 0.0813], ["Sm", 0.5074, 0.3677, 0.7076], ["Sm", 0.6582, 0.3849, 0.3839], ["Sm", 0.9515, 0.6213, 0.9861], ["Y", 0.2392, 0.5968, 0.1141], ["O", 0.3974, 0.2541, 0.6007], ["O", 0.1248, 0.9419, 0.3358], ["O", 0.7937, 0.2938, 0.2468], ["O", 0.7888, 0.2665, 0.4918], ["O", 0.8997, 0.0398, 0.4959], ["O", 0.0734, 0.3091, 0.6546], ["Sm", 0.2307, 0.8613, 0.6977], ["Sm", 0.7453, 0.6295, 0.5379], ["O", 0.5832, 0.0278, 0.041], ["Sm", 0.8743, 0.3548, 0.8191], ["O", 0.0175, 0.8675, 0.6489], ["Y", 0.6878, 0.1433, 0.9189], ["Y", 0.5272, 0.1429, 0.1933], ["O", 0.7769, 0.5023, 0.9394], ["O", 0.1113, 0.7144, 0.0446], ["O", 0.6767, 0.7418, 0.6705], ["O", 0.5837, 0.4929, 0.5467]]}, "run_times": ["r²SCAN and HSE06 on the channel's crystal in our DFT code (4 atoms): 11 s on 16 vCPUs (Intel Xeon).", "melt, quench and vibrations of the glass with PET-MAD, 6 runs (95 atoms): 977 to 1,296 s each on 4 vCPUs (AMD EPYC, Intel Xeon).", "r²SCAN relaxation of the glass in our DFT code, 6 runs (95 atoms): 99 to 874 s each on 16 vCPUs (AMD EPYC, Intel Xeon).", "levels of the glass in our DFT code, once with HSE06 and twice with dielectric-dependent PBE0, 6 runs (95 atoms): 330 to 660 s each on 16 vCPUs (Intel Xeon).", "melt and quench of the insulator on the channel with PET-MAD, 10 runs (277 atoms): 821 to 1,346 s each on 16 vCPUs (AMD EPYC).", "r²SCAN relaxation of the stack in our DFT code, 10 runs (367 atoms): 501 to 1,569 s each on 16 vCPUs (AMD EPYC, Intel Xeon)."]}